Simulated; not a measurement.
{"formula": "TiO2", "space_group": "I4_1/amd", "property": "the electronic and static permittivities, Born charges and optical vibrations at Γ", "method": {"name": "the dielectric response, starting from the crystal as relaxed in r²SCAN+rVV10", "program": "our DFT code", "run_in": "r²SCAN+rVV10", "as_run": ["Our DFT code calculated the response to a field by perturbation theory in r²SCAN, and the vibrations at Γ from displacements in r²SCAN+rVV10, for the relaxed crystal."], "by_quantity": ["birefringence: r²SCAN, of the electrons alone, at long wavelengths; in size", "electronic permittivity: r²SCAN", "refractive index: r²SCAN, of the electrons alone, at long wavelengths"], "in_general": "Perturbation theory gives the electronic permittivity and, except in most magnets, the Born charges. Where it can't take the ground state's functional, another stands in. Harmonic vibrations give the ions' part. Against measurements, r²SCAN's electronic permittivity was typically 5% off (HSE06's 2%), at worst 31% high or 66% low, and the top frequency 3%. Across 120 crystals, r²SCAN's static permittivity was typically 4% off below 20, and 21% above. Our DFT code gives the electrons' response and force constants. A repeat uses VASP. Our own scripts take slopes where runs give only forces or Berry phases, impose symmetry and sum rules, find the modes, and apply Gonze and Lee's formulas."}, "notes": ["Our DFT code calculated the response to a field by perturbation theory in r²SCAN, and the vibrations at Γ from displacements in r²SCAN+rVV10, for the relaxed crystal."], "values": {"electronic_permittivity": "6.01 (in r²SCAN)", "static_permittivity": 44.7, "refractive_index": "2.452 (in r²SCAN)", "birefringence": "0.092 (in r²SCAN)", "lowest_optical_vibration_at_Γ_in_cm⁻¹": 143, "highest_vibration_at_Γ_without_the_longitudinal_shift_in_cm⁻¹": 636, "highest_vibration_at_Γ_with_the_longitudinal_shift_in_cm⁻¹": 870}, "structure": {"origin_choice": 2, "cell": {"a": 3.776, "c": 9.529}, "sites": [["Ti", "4a", 0, 0.75, 0.125], ["O", "8e", 0, 0.25, 0.0831]], "relaxed_in": "r²SCAN+rVV10", "starting_structure": "a measured one from the Crystallography Open Database"}, "notes_on_the_results": {"notes": ["Electronic permittivity ε∞, with the ions held: 6.16 in the plane of a and b and 5.71 along c, with a mean of 6.01. Well below the gap and above the vibrations, the mean gives a refractive index of 2.452, and the birefringence is 0.092, with the lower index for a field along c.", "Born charges in e, as means over directions: Ti +6.18, O −3.09 (principal values −5.31, −2.82 and −1.13).", "Static permittivity, with the ions free and the cell held: 53.9 in the plane of a and b and 26.4 along c, with a mean of 44.7. Of the 38.7 that the ions add to the mean, 26.0 comes from the vibration at 241 cm⁻¹ (kinetic energy 62% O and 38% Ti), 6.89 from that at 342 cm⁻¹ (60% O and 40% Ti) and 5.86 from that at 435 cm⁻¹ (98% O). The polar vibrations' mean frequency, weighted by what each adds and taken over inverse squares, is 268 cm⁻¹.", "Optical vibrations at Γ, without the longitudinal shift, in cm⁻¹: 143 (×2), 182 (×2), 241* (×2), 342*, 388, 435* (×2), 508, 525, 550, 636 (×2). Those marked * are infrared-active. The lowest one's kinetic energy is 99% Ti, and the highest one's 100% O. With the field that a long polar wave brings, the highest frequency in any direction is 870 cm⁻¹, and that vibration's kinetic energy is 72% O and 28% Ti."]}, "run_times": {"this_calculation": ["Our DFT code, r²SCAN+rVV10 finite-difference Γ-point phonons with their ground state (6 atoms, 200 k-points): 8 s on 16 vCPUs (AMD EPYC).", "Our DFT code, r²SCAN DFPT permittivity and Born charges with their ground state (6 atoms, 200 k-points, further k-points of its own for the field's response): 6 s on 4 vCPUs (AMD EPYC).", "Together these used 2.5 vCPU-minutes."]}}